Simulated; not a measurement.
{"material": "amorphous SiO₂/largely crystalline HfO₂ with an oxide layer of 50% Be and 50% V", "family": "dipole layers between amorphous silica and largely crystalline hafnia", "design": {"dopant": "V", "codopant": "Be", "share": 50}, "added_cations_1e14_per_cm2": {"Be": 3.63, "V": 3.63}, "method": "Learned potentials made this structure. NEP89 quenched the two films, and PET-MAD relaxed them, and then, with every mass set to 25 u, melted the middle of the stack at 5000 K, held it at 3200 K for 4.5 ps, cooled it to 1400 K in 9 ps and then to 100 K, and relaxed it. r²SCAN at 500 eV (PAW, Γ point, dipole correction) then relaxed it for up to 12 steps, towards 0.12 eV/Å. Atoms tagged 0 stayed where the potentials put them, and those tagged 2 moved as one body. The undoped stacks' and crystalline oxides' values were calculated beforehand in the DFT code, with the same PAW files. A threshold shift is the vacuum step of a blank, which is the same stack with a layer of HfO₂, less this stack's.", "check_against_measurements": "This method missed its check: for six elements, differences between mean shifts were 0.32 V off, where 0.25 was allowed and predicting no change gives 0.44. That supports a large change's direction, and not its size. The other quantities are unchecked. No measured shift was compared for Be. No measured shift was compared for V.", "limits": "There is no silicon channel, gate metal or fixed charge, and the layer was put at the interface by hand. The potentials have no explicit long-range electrostatics. PET-MAD's energies favour large dipoles more than r²SCAN's do, so it probably exaggerates differences between layers. The slab's free faces can set its gap. The melt's height is fixed by an assumed volume for each oxide, which the added thickness mostly repeats.", "note": "This is one small glass. Its step scatters from glass to glass by 0.6 to 1.2 V, depending on the layer, so only the mean of many is a prediction. A state's shares are as the DFT code divides it among the atoms, and another division would give other shares.", "zero_of_the_shifts": "The blank only adds HfO₂ to HfO₂, which should shift nothing, yet its vacuum step lies 0.26 ± 0.05 V from that of the stack with no layer, for an unknown cause. So the zero of these shifts is unsure by about that much, and those from the blank were mostly more negative than the measured ones.", "threshold_shift_of_all_cells_V": {"mean": 0.004, "standard_error": 0.084, "cells": 123, "mean_from_the_stack_with_no_layer": 0.261}, "r2SCAN": {"vacuum_step_hafnia_less_silica_eV": -0.798, "slab_gap_eV": 1.875, "highest_filled_state_shares": {"O": 0.95, "Si": 0.0, "Hf": 0.05, "V": 0.0, "Be": 0.0}, "lowest_empty_state_shares": {"O": 0.26, "Si": 0.0, "Hf": 0.03, "V": 0.69, "Be": 0.01}, "threshold_shift_V": -0.153, "largest_force_left_eV_per_angstrom": 0.085, "dopants": {"Be": {"effective_coordination_number": 3.02, "oxygen_bond_angstrom": 1.56, "share_of_its_oxygens_on_Si": 0.33, "share_of_its_oxygens_on_Hf": 0.33}, "V": {"effective_coordination_number": 3.81, "oxygen_bond_angstrom": 1.713, "share_of_its_oxygens_on_Si": 0.06, "share_of_its_oxygens_on_Hf": 0.69}}, "Si_O_Si_bridges": 46, "oxygens_on_one_Si": 4, "O_O_bonds": 0}, "structure_from_the_learned_potentials": {"cell_angstrom": [10.5, 10.5, 29.0], "elements": "O O O O Si O O Si O O O Si O O Si O O Si O O O O O O O O O O Si O Si O Si O O Si O Si O O O O Si O Si O O Si O O Si Si Si O O Si O O O O O Si Si O Si Si O Si Si Si O O O O O O O O O O Hf Hf Hf Hf Hf O Hf O O Hf Hf O O O O O O O O Hf O O O Hf Hf O Hf O O Hf Hf O Hf O O Hf O O O O O O Hf O O Hf Hf Hf O O Hf Hf Hf O Hf O O O O O O O O O O O V O V Be O O V O O O O Be V Be Be O O O O O", "tags": "0100001010110000100011001011011001110111011010101010100011111110001101102121212122212111221212222211221212211112222121111221121121112222111112211111111111111111111111", "positions_angstrom": [[1.927, 1.31, 7.701], [9.336, 7.813, 17.142], [3.949, 4.829, 5.93], [0.362, 1.265, 5.58], [1.901, 1.433, 6.068], [4.692, 8.739, 5.445], [7.769, 5.803, 11.928], [2.369, 4.428, 6.059], [4.074, 1.506, 11.458], [0.579, 6.617, 7.503], [0.649, 6.514, 12.332], [6.834, 6.554, 10.85], [9.398, 4.539, 7.28], [5.057, 4.369, 8.13], [8.849, 8.543, 6.125], [2.846, 0.21, 5.553], [0.373, 9.144, 11.947], [0.757, 1.27, 8.817], [10.086, 7.746, 5.404], [2.122, 8.178, 5.924], [9.399, 0.89, 11.825], [9.554, 4.817, 13.541], [7.41, 8.107, 5.492], [7.438, 3.297, 8.506], [5.489, 3.357, 10.496], [5.612, 6.641, 6.739], [4.654, 7.959, 9.546], [2.613, 7.733, 11.19], [5.364, 5.053, 6.699], [0.742, 3.886, 11.88], [4.07, 3.14, 11.281], [6.166, 9.104, 7.564], [8.04, 3.655, 7.029], [2.844, 3.673, 10.328], [0.466, 5.088, 9.622], [9.052, 8.245, 9.343], [9.86, 1.13, 8.012], [10.19, 10.264, 10.964], [3.98, 3.868, 12.694], [0.539, 2.62, 9.623], [2.357, 2.89, 5.506], [8.205, 6.898, 14.804], [8.068, 4.509, 12.798], [6.804, 4.389, 6.218], [1.231, 3.841, 10.355], [1.598, 4.3, 7.515], [4.604, 9.451, 11.78], [5.981, 8.136, 6.256], [7.831, 1.468, 13.85], [1.528, 5.65, 5.305], [5.161, 0.35, 11.131], [9.491, 1.085, 6.425], [6.183, 4.061, 9.233], [8.904, 10.156, 5.974], [3.611, 9.394, 7.751], [0.962, 7.053, 5.986], [6.669, 5.524, 9.644], [10.48, 7.635, 9.958], [9.074, 9.763, 9.903], [0.948, 0.196, 10.011], [7.736, 7.699, 10.144], [7.966, 1.533, 12.237], [4.241, 7.998, 11.115], [8.875, 8.168, 7.699], [4.966, 9.235, 8.642], [0.256, 5.11, 8.018], [5.422, 6.954, 11.621], [0.623, 5.042, 13.003], [3.306, 9.262, 6.152], [0.944, 7.731, 11.313], [5.263, 0.049, 9.538], [8.444, 2.309, 6.205], [2.566, 6.554, 23.633], [6.014, 0.187, 19.941], [2.561, 1.305, 23.636], [0.754, 5.086, 18.041], [6.063, 8.994, 23.692], [9.872, 2.49, 19.197], [4.31, 1.344, 21.682], [6.898, 8.585, 16.39], [9.564, 5.183, 22.162], [4.314, 2.597, 23.266], [0.815, 7.846, 23.264], [9.719, 3.756, 17.496], [7.812, 7.847, 23.263], [0.66, 10.354, 18.022], [0.677, 6.521, 19.568], [9.522, 0.18, 20.091], [7.813, 1.347, 21.681], [0.814, 2.596, 23.264], [0.9, 1.18, 19.592], [2.564, 8.994, 23.695], [2.675, 0.174, 20.023], [0.815, 4.068, 21.876], [0.81, 1.345, 21.68], [2.564, 3.746, 23.693], [9.562, 6.551, 23.634], [7.811, 6.596, 21.679], [4.157, 5.56, 17.805], [2.201, 9.08, 17.079], [6.062, 6.553, 23.634], [9.564, 3.742, 23.687], [4.421, 8.516, 17.364], [2.566, 10.433, 22.167], [9.387, 9.355, 18.498], [6.063, 1.304, 23.636], [6.063, 5.183, 22.163], [6.658, 0.798, 11.632], [9.438, 5.39, 19.932], [7.856, 6.673, 19.619], [4.288, 1.532, 19.62], [7.813, 9.32, 21.876], [6.064, 10.433, 22.166], [9.564, 8.991, 23.687], [6.064, 3.745, 23.69], [7.88, 1.755, 19.555], [4.311, 6.594, 21.677], [6.264, 5.425, 19.992], [9.138, 10.21, 15.4], [4.229, 3.055, 17.975], [5.827, 3.69, 16.173], [4.313, 4.067, 21.876], [4.313, 7.845, 23.264], [2.816, 0.699, 16.324], [7.264, 4.557, 14.188], [7.814, 2.597, 23.264], [4.772, 1.997, 16.296], [6.012, 4.316, 18.323], [4.314, 9.318, 21.877], [2.398, 5.388, 20.018], [2.537, 4.288, 18.415], [6.159, 9.745, 17.953], [9.565, 10.432, 22.164], [0.817, 9.319, 21.877], [2.564, 5.182, 22.163], [7.813, 4.069, 21.875], [4.68, 0.637, 17.852], [7.951, 0.38, 18.003], [6.012, 2.728, 19.707], [9.664, 7.916, 19.827], [5.346, 6.192, 15.43], [9.564, 1.3, 23.636], [0.812, 6.594, 21.679], [2.353, 2.641, 19.534], [7.129, 6.099, 17.679], [7.334, 8.52, 19.034], [7.911, 7.229, 16.414], [1.534, 7.852, 18.411], [8.111, 1.038, 15.504], [0.175, 10.186, 15.075], [7.818, 3.418, 18.231], [2.813, 7.106, 16.005], [1.857, 1.912, 15.641], [6.366, 0.801, 15.973], [3.284, 2.789, 14.975], [1.722, 4.714, 14.104], [1.123, 9.14, 15.524], [3.006, 3.93, 13.836], [4.298, 6.863, 16.62], [6.099, 4.827, 15.16], [8.696, 5.39, 14.864], [0.766, 1.145, 14.647], [8.024, 3.144, 11.944], [9.12, 5.089, 16.263], [9.008, 2.279, 16.135], [1.187, 2.861, 16.918]]}, "structure_after_r2SCAN": {"cell_angstrom": [10.5, 10.5, 29.0], "elements": "O O O O Si O O Si O O O Si O O Si O O Si O O O O O O O O O O Si O Si O Si O O Si O Si O O O O Si O Si O O Si O O Si Si Si O O Si O O O O O Si Si O Si Si O Si Si Si O O O O O O O O O O Hf Hf Hf Hf Hf O Hf O O Hf Hf O O O O O O O O Hf O O O Hf Hf O Hf O O Hf Hf O Hf O O Hf O O O O O O Hf O O Hf Hf Hf O O Hf Hf Hf O Hf O O O O O O O O O O O V O V Be O O V O O O O Be V Be Be O O O O O", "tags": "0100001010110000100011001011011001110111011010101010100011111110001101102121212122212111221212222211221212211112222121111221121121112222111112211111111111111111111111", "positions_angstrom": [[1.927, 1.31, 7.701], [9.451, 7.78, 17.425], [3.949, 4.829, 5.93], [0.362, 1.265, 5.58], [1.901, 1.433, 6.068], [4.692, 8.739, 5.445], [7.734, 5.746, 12.036], [2.369, 4.428, 6.059], [4.054, 1.456, 11.451], [0.579, 6.617, 7.503], [0.672, 6.495, 12.354], [6.859, 6.499, 10.908], [9.398, 4.539, 7.28], [5.057, 4.369, 8.13], [8.849, 8.543, 6.125], [2.846, 0.21, 5.553], [0.379, 9.124, 11.94], [0.757, 1.27, 8.817], [10.086, 7.746, 5.404], [2.122, 8.178, 5.924], [9.382, 0.871, 11.83], [9.577, 4.854, 13.657], [7.41, 8.107, 5.492], [7.438, 3.297, 8.506], [5.458, 3.31, 10.485], [5.612, 6.641, 6.739], [4.655, 7.958, 9.547], [2.624, 7.709, 11.197], [5.364, 5.053, 6.699], [0.639, 3.889, 11.891], [4.063, 3.092, 11.313], [6.166, 9.104, 7.564], [8.04, 3.655, 7.029], [2.816, 3.677, 10.414], [0.472, 5.082, 9.62], [9.061, 8.213, 9.354], [9.86, 1.13, 8.012], [10.181, 10.245, 10.972], [4.018, 3.762, 12.757], [0.549, 2.617, 9.626], [2.357, 2.89, 5.506], [8.3, 6.921, 15.054], [8.07, 4.503, 12.976], [6.804, 4.389, 6.218], [1.201, 3.838, 10.391], [1.598, 4.3, 7.515], [4.622, 9.418, 11.794], [5.981, 8.136, 6.256], [7.951, 1.254, 13.99], [1.528, 5.65, 5.305], [5.18, 0.324, 11.164], [9.491, 1.085, 6.425], [6.17, 4.031, 9.242], [8.904, 10.156, 5.974], [3.611, 9.394, 7.751], [0.962, 7.053, 5.986], [6.682, 5.465, 9.708], [10.495, 7.61, 9.962], [9.064, 9.727, 9.918], [0.928, 0.191, 10.008], [7.778, 7.619, 10.175], [7.977, 1.473, 12.381], [4.252, 7.974, 11.119], [8.875, 8.168, 7.699], [4.966, 9.235, 8.642], [0.256, 5.11, 8.018], [5.431, 6.93, 11.624], [0.626, 5.026, 13.04], [3.306, 9.262, 6.152], [0.955, 7.709, 11.322], [5.301, 0.026, 9.567], [8.444, 2.309, 6.205], [2.649, 6.556, 23.913], [6.057, 0.165, 20.216], [2.645, 1.306, 23.916], [0.818, 5.086, 18.317], [6.147, 8.996, 23.971], [9.98, 2.485, 19.415], [4.394, 1.346, 21.961], [7.018, 8.593, 16.705], [9.648, 5.185, 22.441], [4.397, 2.599, 23.545], [0.898, 7.848, 23.543], [9.797, 3.766, 17.713], [7.896, 7.849, 23.543], [0.753, 10.33, 18.316], [0.764, 6.527, 19.848], [9.597, 0.188, 20.356], [7.896, 1.349, 21.96], [0.897, 2.598, 23.544], [0.983, 1.17, 19.877], [2.648, 8.996, 23.975], [2.765, 0.178, 20.29], [0.899, 4.07, 22.155], [0.893, 1.347, 21.959], [2.648, 3.747, 23.973], [9.646, 6.553, 23.913], [7.894, 6.598, 21.958], [4.256, 5.574, 18.081], [2.312, 9.102, 17.408], [6.145, 6.555, 23.913], [9.647, 3.744, 23.966], [4.515, 8.524, 17.648], [2.65, 10.435, 22.446], [9.438, 9.376, 18.756], [6.147, 1.306, 23.916], [6.147, 5.185, 22.442], [6.642, 0.787, 11.75], [9.52, 5.404, 20.218], [7.946, 6.687, 19.906], [4.372, 1.537, 19.886], [7.897, 9.321, 22.155], [6.147, 10.435, 22.446], [9.648, 8.993, 23.966], [6.148, 3.747, 23.97], [7.992, 1.776, 19.824], [4.395, 6.596, 21.956], [6.354, 5.431, 20.266], [9.236, 10.189, 15.796], [4.326, 3.072, 18.253], [5.912, 3.698, 16.431], [4.397, 4.069, 22.156], [4.397, 7.847, 23.543], [2.885, 0.762, 16.576], [7.313, 4.592, 14.391], [7.898, 2.599, 23.544], [4.831, 2.024, 16.555], [6.115, 4.317, 18.607], [4.397, 9.319, 22.156], [2.485, 5.371, 20.289], [2.616, 4.308, 18.678], [6.228, 9.752, 18.266], [9.649, 10.434, 22.444], [0.901, 9.321, 22.157], [2.648, 5.184, 22.443], [7.897, 4.071, 22.154], [4.748, 0.648, 18.104], [8.002, 0.411, 18.286], [6.112, 2.72, 19.975], [9.765, 7.935, 20.075], [5.456, 6.202, 15.703], [9.647, 1.302, 23.916], [0.896, 6.596, 21.959], [2.422, 2.631, 19.749], [7.248, 6.099, 17.957], [7.43, 8.536, 19.326], [8.023, 7.228, 16.68], [1.688, 7.828, 18.71], [8.171, 1.007, 15.707], [0.261, 10.179, 15.425], [7.923, 3.432, 18.502], [2.918, 7.102, 16.285], [1.932, 1.943, 15.837], [6.443, 0.84, 16.199], [3.363, 2.824, 15.155], [1.759, 4.653, 14.092], [1.249, 9.159, 15.843], [3.064, 3.871, 13.92], [4.402, 6.87, 16.894], [6.182, 4.831, 15.426], [8.758, 5.403, 15.044], [0.818, 1.125, 14.908], [7.99, 3.099, 12.187], [9.195, 5.044, 16.429], [9.01, 2.291, 16.316], [1.243, 2.904, 17.089]]}, "run_times": ["melt and quench of 2 cells with the learned potential PET-MAD, 64 runs (166 atoms): 1,975 to 5,824 s each on 4 vCPUs (AMD EPYC, Intel Xeon).", "r²SCAN relaxation, 127 runs (166 atoms): 112 to 1,187 s each on 16 vCPUs (AMD EPYC, Intel Xeon).", "HSE06 single point, 4 runs (166 atoms): 580 to 856 s each on 16 vCPUs (AMD EPYC, Intel Xeon)."]}